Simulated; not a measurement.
{"formula": "W3MoSe4S4", "space_group": "P3m1", "property": "orbital make-up of the electronic states", "method": {"name": "r²SCAN+rVV10, with Löwdin's projections of the states", "program": "our DFT code", "known_error": "In our tests on 61 crystals, our DFT code and VASP agreed within 0.05 eV on a centre and 1 point on a share nine times in ten, but another choice of orbitals often changes a share by 10 to 60% of itself, and typically moves a centre by 0.1 eV, or by 0.3 for an early metal's d and 0.7 for a metal's p."}, "notes": ["Our DFT code projects the states on free atoms' orbitals, made orthogonal by Löwdin's method, and our own script averages over energy, so counts and shares are approximate.", "A shell's centre is the mean energy of the middle 80% of its filled states, over all its element's atoms, and its marks are the means around their 10% and 90% points. Its count includes its share of the bonds, so a formally empty shell has one too.", "Energies are from the valence-band top, and states are counted down to −17 eV. A shell may have gaps between its marks, so its centre is a mean and needn't be a level. Weight in a distant band can pull a mark far out, and the centre too.", "The shares of the highest filled and the lowest empty state are means over any states that are degenerate with them. Those within 0.3 eV can differ, since a flatter band nearby can outweigh that state.", "The rest of the states lies in shells that aren't named, such as most elements' outer s, or in no orbital, as between the atoms. Most metals' empty p shells aren't projected on, so their neighbours' counts and shares take in part of that weight.", "These states are calculated without spin–orbit coupling, which would split Se 4p and W 5d.", "The remaining notes are on the crystal's structure and ground state.", "With spin–orbit coupling a gap in r²SCAN+rVV10 is usually too narrow, so it needn't be nearer the real one than the gap without."], "caution": "The crystal's structure or ground state is in some doubt; see the notes after the results.", "values": {"filled_shells": {"W 5d": {"electrons_per_atom": 5.0, "centre_eV": -3.38, "lower_mark_eV": null, "upper_mark_eV": -0.9}, "Mo 4d": {"electrons_per_atom": 5.1, "centre_eV": -3.88, "lower_mark_eV": null, "upper_mark_eV": -1.5}, "Se 4p": {"electrons_per_atom": 4.2, "centre_eV": -3.61, "lower_mark_eV": -6.1, "upper_mark_eV": -1.3}, "S 3p": {"electrons_per_atom": 4.3, "centre_eV": -4.24, "lower_mark_eV": -6.5, "upper_mark_eV": -2.1}}, "shares_within_0.3_eV_of_the_valence_band_top_percent": {"W 5d": 67, "Se 4p": 20, "S 3p": 6, "Mo 4d": 3, "the rest": 5}, "shares_within_0.3_eV_of_the_conduction_band_bottom_percent": {"Mo 4d": 81, "S 3p": 13, "the rest": 6}, "shares_of_the_highest_filled_state_percent": {"W 5d": 55, "Se 4p": 16, "S 3p": 14, "Mo 4d": 8, "the rest": 7}, "shares_of_the_lowest_empty_state_percent": {"Mo 4d": 81, "S 3p": 11, "the rest": 7}}, "structure": {"cell": {"a": 3.234, "c": 25.621}, "sites": [["W", "1a", 0, 0, 0], ["W", "1a", 0, 0, 0.4908], ["W", "1b", "1/3", "2/3", 0.741], ["Mo", "1b", "1/3", "2/3", 0.2495], ["Se", "1a", 0, 0, 0.6751], ["Se", "1a", 0, 0, 0.807], ["Se", "1b", "1/3", "2/3", 0.0659], ["Se", "1b", "1/3", "2/3", 0.934], ["S", "1a", 0, 0, 0.1895], ["S", "1a", 0, 0, 0.3094], ["S", "1b", "1/3", "2/3", 0.4306], ["S", "1b", "1/3", "2/3", 0.551]], "relaxed_in": "r²SCAN+rVV10", "starting_structure": "a calculated one from the Alexandria database"}, "ground_state": {"method": "r²SCAN+rVV10", "program": "our DFT code", "energy_above_hull_meV_per_atom": 29, "magnetic_order": "none"}, "notes_on_the_results": {"notes": ["Part of W 5d lies far down, among the s bands, which pull its lower mark down to −8.7 eV, so that isn't given as a value.", "Part of Mo 4d lies far down, among the s bands, which pull its lower mark down to −9.0 eV, so that isn't given as a value.", "The remaining notes are on the crystal's structure and ground state.", "The crystal's relaxation moved far from the starting structure.", "Another structure of this formula, one from the Materials Project in space group P3m1 too but with its atoms arranged differently, lies 15 meV per atom below the crystal.", "At its size, the gap in r²SCAN+rVV10 is typically 20 to 40% too narrow, by our tests, and can be under half the real one."]}, "run_times": {"this_property": ["Our DFT code, r²SCAN+rVV10 single point with density of states (12 atoms, 300 k-points, 1,200-point k-mesh for the density of states): 34 s on 16 vCPUs (AMD EPYC)."]}}